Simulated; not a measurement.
{"formula": "ZrV2O6", "space_group": "Cm", "property": "phonon spectrum", "method": {"name": "harmonic phonons by finite displacements in r²SCAN+U", "program": "Our DFT code for the forces and phonopy 4.13 for the interpolation, with our own scripts for the force constants and sums", "known_error": "In our tests of r²SCAN, 11 of 136 crystals with a measured structure had an imaginary mode, and in 7 crystals whose lowest mode was at 20i to 73i cm⁻¹, VASP's lay within 9 cm⁻¹ of it."}, "notes": ["The force constants are from frozen waves at 8 distinct wavevectors, on a superlattice that is at least 7 Å across.", "Its magnetic state has less symmetry than its space group, as has any distortion that comes with it, which can split modes, and where it makes two kinds of one named point, the softer is listed.", "The LO–TO splitting is from Born charges and ε∞ found by perturbation theory in our DFT code with PBEsol+U, on the crystal as relaxed in PBEsol+U, with a U of 2.4 eV on V, so the longitudinal modes and the highest frequency are less sure than the rest.", "The optical frequencies at Γ are without the shift of the longitudinal modes.", "The zone's boundary is listed only where a wave doubles the cell.", "A negative frequency is an imaginary one.", "Wavevectors q are in the reciprocal axes of the conventional cell.", "The remaining notes are on the crystal's structure and ground state.", "r²SCAN+U can choose the wrong magnetic order, or give one to a crystal that really has none.", "A U can give moments to a compound with one d electron that really has none, as it does the metal SrVO₃, and VO₂, whose ions really pair."], "caution": "Some of these results are doubtful; see the notes after them.", "values": {"has_imaginary_modes": true, "most_imaginary_frequency_cm-1": -83, "most_imaginary_at": "q = (1/2, 1/2, 0)", "highest_frequency_cm-1": 894, "optical_frequencies_at_gamma_cm-1": [95, 131, 199, 208, 233, 247, 252, 271, 282, 333, 345, 376, 381, 419, 467, 490, 503, 508, 584, 586, 696, 705, 710, 820], "highest_longitudinal_frequency_at_gamma_cm-1": 881, "frequencies_at_zone_boundary_cm-1": {"q = (1/2, 1/2, 0)": [-83, 112, 143, 171, 186, 204, 231, 250, 255, 262, 290, 315, 345, 370, 390, 400, 430, 438, 481, 498, 587, 595, 659, 676, 758, 791, 814], "q = (1/2, 1/2, 1/2)": [-77, 126, 148, 164, 193, 200, 221, 230, 267, 287, 307, 318, 331, 365, 391, 413, 430, 433, 490, 504, 580, 588, 660, 694, 717, 803, 820], "q = (1, 0, 1/2)": [67, 71, 115, 149, 151, 191, 198, 206, 257, 294, 297, 320, 324, 347, 373, 380, 386, 476, 486, 488, 536, 586, 642, 705, 725, 761, 894], "q = (1, 0, 0)": [71, 91, 115, 130, 151, 199, 201, 220, 253, 265, 272, 309, 334, 347, 366, 386, 423, 459, 484, 497, 539, 562, 590, 704, 751, 802, 855], "q = (0, 0, 1/2)": [89, 91, 114, 140, 150, 189, 191, 232, 238, 263, 267, 310, 331, 357, 378, 397, 416, 486, 488, 494, 578, 591, 659, 669, 704, 785, 833]}, "dispersion_cm-1": {"(ζ, 0, 0)": {"ζ = 0": [0, 0, 0, 119, 131, 199, 208, 244, 247, 267, 271, 322, 342, 348, 376, 382, 448, 468, 490, 503, 509, 586, 681, 702, 705, 798, 830], "ζ = 1/2*": [72, 74, 112, 133, 146, 196, 209, 226, 227, 273, 274, 318, 330, 345, 380, 385, 434, 465, 486, 492, 503, 588, 632, 705, 735, 799, 843], "ζ = 1": [71, 91, 115, 130, 151, 199, 201, 220, 253, 265, 272, 309, 334, 347, 366, 386, 423, 459, 484, 497, 539, 562, 590, 704, 751, 802, 855]}, "(0, ζ, 0)": {"ζ = 0": [0, 0, 0, 95, 162, 199, 208, 233, 247, 252, 272, 282, 333, 345, 381, 419, 421, 467, 503, 508, 534, 584, 696, 705, 710, 764, 820], "ζ = 1/2*": [-91, 125, 153, 171, 183, 197, 212, 215, 259, 285, 303, 320, 349, 372, 386, 407, 421, 432, 485, 501, 579, 597, 659, 672, 764, 788, 815], "ζ = 1": [71, 91, 115, 130, 151, 199, 201, 220, 253, 265, 272, 309, 334, 347, 366, 386, 423, 459, 484, 497, 539, 562, 590, 704, 751, 802, 855]}, "(0, 0, ζ)": {"ζ = 0": [0, 0, 0, 131, 148, 200, 208, 234, 247, 257, 271, 296, 341, 374, 376, 396, 422, 489, 491, 504, 549, 586, 633, 699, 705, 787, 820], "ζ = 1/4*": [56, 60, 96, 134, 145, 195, 203, 227, 240, 261, 269, 305, 338, 363, 377, 397, 420, 488, 489, 497, 565, 589, 640, 690, 704, 785, 827], "ζ = 1/2": [89, 91, 114, 140, 150, 189, 191, 232, 238, 263, 267, 310, 331, 357, 378, 397, 416, 486, 488, 494, 578, 591, 659, 669, 704, 785, 833]}}, "density_of_states": {"bin_width_cm-1": 50, "percent_of_modes": [1, 3, 7, 8, 10, 9, 9, 9, 7, 6, 3, 6, 2, 5, 3, 4, 3, 1], "percent_imaginary": 1.7}, "mean_frequency_cm-1": null, "zero_point_energy_meV_per_atom": null, "vibrational_entropy_J_per_K_mol_atoms": null, "isochoric_heat_capacity_J_per_K_mol_atoms": null}, "structure": {"cell": {"a": 9.677, "b": 3.642, "c": 6.553, "beta": 118.35}, "sites": [["Zr", "2a", 0, 0, 0], ["V", "2a", 0.165, 0, 0.6087], ["V", "2a", 0.8012, 0, 0.3581], ["O", "2a", 0.0132, 0, 0.6849], ["O", "2a", 0.2367, 0, 0.3525], ["O", "2a", 0.3469, 0, 0.8836], ["O", "2a", 0.6303, 0, 0.0659], ["O", "2a", 0.7109, 0, 0.5765], ["O", "2a", 0.9512, 0, 0.278]], "relaxed_in": "r²SCAN+U (U = 1 eV on V)", "starting_structure": "a calculated one from the Alexandria database"}, "ground_state": {"method": "r²SCAN+U", "program": "our DFT code", "energy_above_hull_meV_per_atom": 63, "magnetic_order": "antiferromagnetic"}, "notes_on_the_results": {"notes": ["There are imaginary modes at 4 of the 8 wavevectors that were calculated. The lowest calculated mode is 83i cm⁻¹ at q = (1/2, 1/2, 0). It has 47% of its kinetic energy on Zr and 47% on O. O moves furthest. So the crystal would distort at 0 K, unless zero-point motion prevents it. Heat can make such a structure stable, which harmonic phonons can't show.", "The sums over the modes don't count as values, since they need every mode to be real. With every imaginary mode, which is 1.7% of all, taken as a real one of the same size, the sums over the zone give a mean frequency of 391 cm⁻¹, a zero-point energy of 72.7 meV per atom, and at 298 K an entropy of 17.8 and a heat capacity of 18.3 J/(K·mol of atoms).", "The forces are those of its calculated antiferromagnetic order at 0 K.", "The dispersion's lines are in the reciprocal axes of the conventional cell, and run from Γ up to the wave that doubles the primitive cell. A point with * is interpolated, which is least sure for the lowest branches, and can make a real mode imaginary. At ζ = 0 the longitudinal modes have their shift for that direction. On a superlattice under 10 Å across, a low mode with * can be off by half or more, as one was in our test of HfVGe. A mode with * that lies below the lowest calculated one may be the interpolation's own error. The moments make some equivalent directions unlike. Each line is only one of those, and its indices don't say which."]}, "run_times": {"this_property": ["Our DFT code, r²SCAN+U single point, 244 runs (spin-polarised): from 27 s (18 atoms, 144 k-points) to 2.8 min (36 atoms, 72 k-points) on 16 vCPUs, summing to 4.7 h.", "Our DFT code, PBEsol+U single point, 4 runs (18 atoms, spin-polarised): from 17 s (36 k-points, light settings) to 35 s (48 k-points) on 4 vCPUs (AMD EPYC), summing to 1.8 min.", "Our DFT code, PBEsol+U single point (18 atoms, 200 k-points, spin-polarised): 35 s on 16 vCPUs (AMD EPYC).", "Our DFT code, PBEsol+U search for the lowest filling of the orbitals, 2 runs (18 atoms, 12 k-points, spin-polarised, light settings): 8 to 18 s each on 4 vCPUs (AMD EPYC).", "Our DFT code, PBEsol+U relaxation (18 atoms, 48 k-points, spin-polarised, 8 steps): 30 s on 16 vCPUs (AMD EPYC).", "Our DFT code, PBEsol+U single point with band energies, 3 runs (18 atoms, 200 k-points, spin-polarised): from 32 s (bands at 60 k-points) to 66 s (bands at 191 k-points) on 16 vCPUs (AMD EPYC), summing to 2.2 min.", "Our DFT code, PBEsol+U DFPT permittivity and Born charges with their ground state (18 atoms, 120 k-points, 144-point k-mesh for the field's response in a reduced basis, spin-polarised): 4.7 min on 16 vCPUs (AMD EPYC).", "phonopy, phonon spectrum and thermal properties from given force constants (9 atoms): 4 s on 4 vCPUs (Intel Xeon).", "phonopy, phonon density of states from given force constants (9 atoms): 2 s on 4 vCPUs (Intel Xeon).", "phonopy, phonon dispersion from given force constants (9 atoms): 1 s on 4 vCPUs (Intel Xeon).", "Together these used 77 vCPU-hours."]}}